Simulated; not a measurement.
{"title": "A matched pair for the selective deposition of HfO₂: HfCl₄, with pyridine as the inhibitor, on Cu(111) and on SiO₂", "precursor": "HfCl₄ [hafnium tetrachloride]", "inhibitor": "pyridine", "co-reactant": "H₂O [water]", "series": ["Selective deposition: HfCl₄ [hafnium tetrachloride], after pyridine, on two surfaces. The first is each member in turn, and the second is amorphous SiO₂ with 4.1 OH per nm²", "Selective deposition: each precursor, after pyridine, on two surfaces. The first is bare Cu(111), and the second is amorphous SiO₂ with 4.1 OH per nm²", "Selective deposition: HfCl₄ [hafnium tetrachloride], after each inhibitor, on two surfaces. The first is bare Cu(111), and the second is amorphous SiO₂ with 4.1 OH per nm²", "Selective deposition: HfCl₄ [hafnium tetrachloride], after pyridine, on two surfaces. The first is bare Cu(111), and the second is each member in turn"], "method": "Plane-wave PAW DFT, on periodic slabs. Learned potentials quenched any glass and proposed the poses and paths, and r²SCAN+rVV10 refined the lowest, so it gives the structures, bond lengths and charges. The other functionals' energies are single points on those structures, with hybrids only where the slab has a gap. A lower pose or path may exist, and only a few sorts of first reaction were searched. On a layer those were up to three sorts at what is left of the surface, and one attack on the inhibitor.", "known_errors": "Such calculations failed our test of whether they predict a measured selectivity. A kinetic rule, which we fixed beforehand, turned their energies into a call of growth on one surface, on the other, or with no selectivity. It was right for 22 of 50 published cases (44%), where always saying “no selectivity” is right for 25. Of the 25 selective cases it got 6 and had 3 backwards, and it called 9 of the other 25 selective. Where all the functionals agreed it was right for 19 of 38. On 24 further cases it got 11, as does that same guess. This tests the slabs, the energies and that rule together, and says nothing of any one energy's accuracy. The simpler comparisons of rates that are given here weren't tested themselves, and neither they nor the methods' agreement should be read as a forecast of whether or where a film grows. Each surface is one small, ideal patch, which is taken to stay as it is. A rate is that of the most reactive site that was found, however scarce, so a face with few such sites can seem as reactive as one with many. Steps, grain boundaries, dirt, later reactions, the precursor's decomposition in the gas and the growth of nuclei are left out, so a ratio of first steps' rates isn't a film's selectivity. This method's transition states missed our check against measurements: r²SCAN+rVV10 put 18 of 19, mostly of small molecules on silicon and metals, lower against the gas than experiments do, and was off by 0.38 eV on average (76% of their mean size, or 3.7 decades in a rate at 250 °C), and rev-vdW-DF2 by 0.30 eV (59%). A second check judged r²SCAN+rVV10's mean errors by pass marks that we fixed beforehand. Its measurements are mostly of small molecules, and its desorptions mostly of weakly bound ones, near 200 K. The 55 free-energy barriers to desorption from metals were 22% off, mostly too high, which passes, but is no better than guessing one value for all (rev-vdW-DF2 was 30% off, mostly too low, and misses). Without Au and Ag r²SCAN+rVV10's error is 32%, which would miss. The 31 on bare oxides and graphite were 18% off, which passes (rev-vdW-DF2 was 29% off, and misses). The 20 prefactors of desorption were 1.5 decades off, mostly too high, which only just passes, but is no better than guessing one value for all. The 16 free-energy barriers to a first reaction on metals were 26% off, mostly too low, which misses (rev-vdW-DF2 was 26% off, mostly too low, and misses). The 14 free-energy barriers to a layer's decomposition on metals were 51% off, mostly too high, which misses, and is no better than guessing one value for all (rev-vdW-DF2 was 50% off, and misses). The worst was four times too high, in a perfect layer that left its fragments no free site, and 3 more layers gave no value. The 10 chances that a precursor reacts at a collision were 4.2 decades off, too high in 8, which misses, and is no better than guessing one value for all (rev-vdW-DF2 was 4.0 decades off, too high in 8, and misses). About half of those references are our estimates from the dose that saturates a face, whereas the calculation is for its best site. The 12 chances that H₂ or CH₄ reacts at a collision with a metal were 1.6 decades off, too high in 12, which passes (rev-vdW-DF2 was 1.0 decades off, too high in 10, and passes). The 43 full layers' densities were 27% off, which misses. On metals the outcome was right for 42 of 43 molecules that react on heating, and 18 of 27 that leave whole, which misses. Another 5 of its slowest cases hadn't ended. No rate was checked for a precursor of Mo, Ru or Hf, on a native oxide, or for any precursor on a layer. The SiO₂ slab isn't in its lowest form. The values here count from the slab as it was prepared, unless they say otherwise.", "definitions": "Energies are electronic ones, in eV, with no zero-point term. A binding energy, a top and a reaction energy count from the surface and the molecule apart, and are negative where they lie lower. A reaction's top is its highest saddle, or what stands in for one, and its products may lie higher still. Its barrier is that top above the whole molecule's bound state, as it's given. No barrier was searched between that state and the gas or a path's start, so the desorption barrier is taken as the binding's size. A reaction's values are those of the site where its path was followed, and its product may lie lower at another. A table of the fastest reaction's rates takes each method's own fastest at each temperature. But on a layer each reaction's way in from the gas was followed too, and gives the top where it's the harder step. A layer's loss counts from the intact layer, with any co-reactant apart. It's that of one of the better-held molecules, so a weaker one may go sooner, and the last ones later. A method that has no value for it is given r²SCAN+rVV10's in the fates. Those and the uptakes are a freshly dosed layer's, before any co-reactant. A star marks what is bound to the surface, and ·H a molecule or ligand that has taken up a hydrogen.", "rates": {"about": "Rates are by transition-state theory, from each named method's energies on r²SCAN+rVV10's structures, with a value for each temperature. The spread is the range of the methods' logarithms. rev-vdW-DF2 and optB88-vdW are close kin, so their agreement shows little. Gases are ideal, with their translation, rigid rotation, symmetry number and spin. Calculated vibrations are r²SCAN+rVV10's harmonic ones, of the whole molecule and of the surface's light atoms that it engages. A small imaginary one counts as real, and any under 50 cm⁻¹ is raised to that. Vibrations from the clean face are r²SCAN+rVV10's harmonic ones for the same sort of state without the inhibitor, so they leave out any entropy that crowding takes. Estimated vibrations come from a rule of ours, which turns a gas's rigid motions into soft vibrations and is fitted to calculated ones, so their prefactors are only typical ones. On 919 calculated states, most of them outside that fit, it misses the free energy's thermal part by 12% on average (about 13-fold in a rate at 280 °C), and by far more with bulky ligands, so it's shifted to match a like calculated state where there is one. Every site is taken to cover 0.2 nm², to match the calculated one, to ignore its neighbours and to trap each molecule that strikes it while it's empty. Desorption follows from that by detailed balance. “At once” marks a constant over kT/h, about 10¹³ s⁻¹, where this theory fails and no spread is given. A reaction's rate is how fast an unreacted site is converted for good, if that were its only reaction. A product can fall back until its by-product leaves, or until a further step uses it up, which is assumed to take a second. Only the time that a site spends unreacted is counted, so a rate can exceed that step's. A layer's group that leaves as a molecule counts as lost only once it's in the gas. An H atom that splits off an arriving molecule on a metal is assumed not to return. The rate includes the wait for a molecule, so it can't exceed the collisions, and methods that all reach that limit may still differ on the barrier. Tunnelling, other conformers and a weakly bound molecule's free gliding are left out, so the spread isn't the whole error. These are single steps on an ideal face, and not rates of growth.", "celsius": [150, 250, 350], "pressures_Pa": {"precursor": 10, "inhibitor": 100, "co-reactant": 100}}, "surfaces": {"Cu(111)": {"is": "bare Cu(111)", "work_function_eV": {"r²SCAN+rVV10": 4.93}}, "SiO₂": {"is": "amorphous SiO₂ with 4.1 OH per nm²", "note": "This is one patch of 1.5 nm² of one glass, whose sites differ from each other and from other patches'. It has strained small rings, and hollows about 5 Å deep.", "slab's_band_edges_from_the_vacuum_eV": {"r²SCAN+rVV10": {"highest_filled": -8.15, "lowest_empty": -1.93}, "HSE06-D3(BJ)": {"highest_filled": -9.09, "lowest_empty": -1.75}}}}, "precursor_on_the_clean_surfaces": {"Cu(111)": {"cell": "0.88 nm², 64 atoms before the gas, 4×4 k-points and 510 eV", "whole_molecule": {"held_by": "4 bonds between its Hf and the face's Cu and 3 bonds between its Cl and the face's Cu", "shortest_distances_Å": {"its Hf to the face's Cu": 2.51, "its Cl to the face's Cu": 2.43}, "its_most_stretched_bond": "Hf–Cl, by 8%", "bader_charge_of_the_bound_molecule_e": -0.3, "binding_energy_eV": {"r²SCAN+rVV10": -1.24, "rev-vdW-DF2": -0.72, "optB88-vdW": -0.78, "spread": "0.52 eV (42%)"}, "vibrations": "calculated", "desorption": {"log10_prefactor_per_second_at_250_C": 16.5, "log10_rate_constant_per_second": {"r²SCAN+rVV10": [3.0, 5.6, 7.4], "rev-vdW-DF2": [9.2, 10.6, 11.6], "optB88-vdW": [8.5, 10.1, 11.1], "spread": [6.2, 5.0, 4.2]}}}, "fastest_reaction_by_r²SCAN+rVV10_at_250_C": {"equation": "HfCl₄ → HfCl₃* + Cl*", "doubts": ["Some of these results are doubtful; see the notes after them."], "sort": "scission of its Hf–Cl bond", "lengths_at_its_top_Å": {"Hf–Cl, parting": 2.95}, "bader_charge_of_the_gas's_atoms_at_its_end_e": -0.21, "reaction_energy_eV": {"r²SCAN+rVV10": -1.19, "rev-vdW-DF2": -0.71, "optB88-vdW": -0.77, "spread": "0.48 eV (40%)"}, "vibrations": "calculated", "log10_prefactor_per_second_at_250_C": 12.8, "notes_on_the_results": {"doubts": ["By r²SCAN+rVV10 at 250 °C its product mostly falls back, so its rate rests on the assumed further step, and would be higher if that is quicker, as when its parts move apart on the metal or one of them desorbs."]}}}, "SiO₂": {"cell": "1.45 nm², 101 atoms before the gas, 1×1 k-points and 540 eV", "whole_molecule": {"held_by": "2 bonds between its Hf and the face's O and 2 hydrogen bonds between its Cl and the face's H", "shortest_distances_Å": {"its Hf to the face's O": 2.32, "its Cl to the face's H": 2.36}, "its_most_stretched_bond": "Hf–Cl, by 6%", "bader_charge_of_the_bound_molecule_e": -0.04, "binding_energy_eV": {"r²SCAN+rVV10": -1.32, "rev-vdW-DF2": -1.03, "optB88-vdW": -1.28, "HSE06-D3(BJ)": -1.36, "ωB97M-V": -1.44, "spread": "0.41 eV (31%)"}, "vibrations": "calculated", "desorption": {"log10_prefactor_per_second_at_250_C": 17.4, "log10_rate_constant_per_second": {"r²SCAN+rVV10": [3.0, 5.7, 7.6], "rev-vdW-DF2": [6.4, 8.5, 9.9], "optB88-vdW": [3.5, 6.2, 8.0], "HSE06-D3(BJ)": [2.5, 5.4, 7.3], "ωB97M-V": [1.6, 4.6, 6.7], "spread": [4.8, 3.9, 3.2]}}}, "fastest_reaction_by_r²SCAN+rVV10_at_250_C": {"equation": "O–H* + HfCl₄ → O–HfCl₃* + HCl", "sort": "exchange of its Cl with the face's O–H", "lengths_at_its_top_Å": {"O–H, parting": 1.39, "H–Cl, forming": 1.43, "Hf–O, forming": 2.1}, "reaction_energy_with_the_by_product_in_the_gas_eV": {"r²SCAN+rVV10": -0.56, "rev-vdW-DF2": -0.43, "optB88-vdW": -0.59, "HSE06-D3(BJ)": -0.66, "ωB97M-V": -0.67, "spread": "0.24 eV (43%)"}, "desorption_barrier_of_the_by_product_eV": {"r²SCAN+rVV10": 0.5, "rev-vdW-DF2": 0.4, "optB88-vdW": 0.49, "HSE06-D3(BJ)": 0.43, "ωB97M-V": 0.49, "spread": "0.10 eV (20%)"}, "vibrations": "calculated", "log10_prefactor_per_second_at_250_C": 12.5}}}, "inhibitor_on_the_clean_surfaces": {"Cu(111)": {"cell": "0.88 nm², 64 atoms before the gas, 4×4 k-points and 510 eV", "whole_molecule": {"held_by": "1 bond between its N and the face's Cu", "shortest_distances_Å": {"its N to the face's Cu": 2.07}, "bader_charge_of_the_bound_molecule_e": 0.04, "binding_energy_eV": {"r²SCAN+rVV10": -0.98, "rev-vdW-DF2": -0.78, "optB88-vdW": -0.84, "spread": "0.20 eV (20%)"}, "vibrations": "calculated", "desorption": {"log10_prefactor_per_second_at_250_C": 16.4, "log10_rate_constant_per_second": {"r²SCAN+rVV10": [6.1, 8.1, 9.4], "rev-vdW-DF2": [8.5, 10.0, 11.0], "optB88-vdW": [7.7, 9.4, 10.5], "spread": [2.4, 1.9, 1.6]}}}, "fastest_reaction_by_r²SCAN+rVV10_at_250_C": {"equation": "pyridine → C₅H₄N* + H*, by C–H scission", "doubts": ["Some of these results are doubtful; see the notes after them."], "sort": "scission of one of its C–H bonds", "lengths_at_its_top_Å": {"C–H, parting": 1.57}, "bader_charge_of_the_gas's_atoms_at_its_end_e": -0.69, "reaction_energy_eV": {"r²SCAN+rVV10": -0.76, "rev-vdW-DF2": -0.35, "optB88-vdW": -0.32, "spread": "0.44 eV (58%)"}, "vibrations": "calculated", "log10_prefactor_per_second_at_250_C": 12.6, "notes_on_the_results": {"doubts": ["By r²SCAN+rVV10 at 250 °C its H could return within a second, so its rate holds only if that H is carried off."]}}}, "SiO₂": {"cell": "1.45 nm², 101 atoms before the gas, 1×1 k-points and 540 eV", "whole_molecule": {"held_by": "1 hydrogen bond between its N and the face's H", "shortest_distances_Å": {"its N to the face's H": 1.55}, "bader_charge_of_the_bound_molecule_e": 0.1, "binding_energy_eV": {"r²SCAN+rVV10": -1.17, "rev-vdW-DF2": -1.15, "optB88-vdW": -1.32, "HSE06-D3(BJ)": -1.28, "ωB97M-V": -1.12, "spread": "0.20 eV (17%)"}, "vibrations": "calculated", "desorption": {"log10_prefactor_per_second_at_250_C": 16.7, "log10_rate_constant_per_second": {"r²SCAN+rVV10": [3.8, 6.3, 7.9], "rev-vdW-DF2": [4.1, 6.5, 8.1], "optB88-vdW": [2.1, 4.9, 6.8], "HSE06-D3(BJ)": [2.5, 5.3, 7.1], "ωB97M-V": [4.4, 6.7, 8.3], "spread": [2.3, 1.8, 1.5]}}}, "reactions": "None was found, of the sorts that are searched."}}, "inhibitor_layers": {"Cu(111)": {"form": "a layer of C₅H₄N from pyridine, held by N–Cu and C–Cu bonds (pyridine → C₅H₄N* + ½ H₂)", "molecules_in_the_cell": 7, "molecules_per_nm2": 4.7, "height_Å": 5.3, "bonds_to_the_face": {"C–Cu": {"for_each_molecule": 1.7, "mean_Å": 2.06}, "N–Cu": {"for_each_molecule": 1.0, "mean_Å": 2.0}}, "share_of_the_face_hidden_from_above": 0.95, "widest_opening_from_above_Å": 1.0, "widest_opening_with_one_missing_Å": 2.7, "energy_of_adding_the_first_eV": {"r²SCAN+rVV10": -0.44, "rev-vdW-DF2": -0.2, "optB88-vdW": -0.22, "spread": "0.24 eV (55%)"}, "loss_by_H₂O": {"equation": "C₅H₄N* + H₂O → pyridine + OH*", "doubts": ["Some of these results are doubtful; see the notes after them."], "reaction_energy_with_the_by_product_in_the_gas_eV": {"r²SCAN+rVV10": 0.17, "rev-vdW-DF2": 0.15, "optB88-vdW": 0.19, "spread": "0.04 eV (24%)"}, "vibrations": "calculated", "log10_rate_per_molecule_per_second": {"r²SCAN+rVV10": [-5.6, -4.2, -3.2], "rev-vdW-DF2": [-6.6, -5.0, -3.9], "optB88-vdW": [-5.8, -4.3, -3.3], "spread": [1.0, 0.8, 0.7]}, "notes_on_the_results": {"doubts": ["A stretch of its way has no located saddle, and a higher one may lie there."]}}, "notes_on_the_results": {"doubts": ["At 200 °C, with the inhibitor at 100 Pa and what it gives off at 0.1 Pa, this layer's free energy is about 0.8 eV a cell above that of a layer of 2 molecules, by r²SCAN+rVV10 and a lone molecule's thermal terms. So it would fill only with more of the inhibitor, or less of that gas."]}}, "SiO₂": {"form": "a layer of whole pyridine molecules (pyridine → pyridine*)", "doubts": ["Some of these results are doubtful; see the notes after them."], "molecules_in_the_cell": 3, "molecules_per_nm2": 2.1, "height_Å": 2.8, "hydrogen_bonds": {"the face's O–H to its N": {"for_each_molecule": 1.0, "mean_Å": 1.63}}, "share_of_the_face_hidden_from_above": 0.55, "widest_opening_from_above_Å": 5.6, "widest_opening_with_one_missing_Å": 5.7, "face's_protons_left_in_the_cell": {"O–H": 6}, "energy_of_adding_the_first_eV": {"r²SCAN+rVV10": -1.17, "rev-vdW-DF2": -1.15, "optB88-vdW": -1.32, "HSE06-D3(BJ)": -1.28, "ωB97M-V": -1.12, "spread": "0.20 eV (17%)"}, "notes_on_the_results": {"doubts": ["By r²SCAN+rVV10 this form wouldn't be taken up in 100 s at 100 Pa and then stay for a second, between 100 and 300 °C, so the layer may not form.", "The layer that we call full hides 55% of the face, not counting the face's own groups, and has an opening 5.6 Å wide. One more molecule can be added, and only our criterion on its energy stops the layer there."]}}}, "precursor_on_a_full_layer": {"Cu(111)": {"note": "These take the layer as given, though r²SCAN+rVV10 doesn't show it to stay at 350 °C.", "cell": "1.48 nm², with 178 atoms in the slab and its layer, 2×2 k-points and a cutoff of 510 eV", "not_searched": ["The products of an attack at the N that anchors the inhibitor, with a ligand going to the face's Cu didn't keep their bonds as DFT relaxed them."], "whole_molecule": {"held_by": "no bond or hydrogen bond, going by distances", "shortest_distances_Å": {"its Hf to an inhibitor's H": 3.07}, "height_of_its_Hf_above_the_undisturbed_layer's_highest_heavy_atom_Å": 3.6, "bader_charge_of_the_bound_molecule_e": -0.15, "binding_energy_eV": {"r²SCAN+rVV10": -0.38, "rev-vdW-DF2": -0.34, "optB88-vdW": -0.5, "spread": "0.16 eV (42%)"}, "vibrations": "estimated", "desorption": {"log10_rate_constant_per_second": {"r²SCAN+rVV10": ["at once", "at once", "at once"], "rev-vdW-DF2": ["at once", "at once", "at once"], "optB88-vdW": [11.9, 12.8, "at once"]}}}, "fastest_reaction_by_r²SCAN+rVV10_at_250_C": {"equation": "HfCl₄ → HfCl₃* + Cl*", "doubts": ["Some of these results are doubtful; see the notes after them."], "sort": "scission of its Hf–Cl bond", "lengths_at_its_top_Å": {"Hf–Cl, parting": 3.4}, "reaction_energy_eV": {"r²SCAN+rVV10": 0.29, "rev-vdW-DF2": 0.66, "optB88-vdW": 0.53, "spread": "0.37 eV (128%)"}, "vibrations": "from the clean face and estimated", "log10_prefactor_per_second_at_250_C": 12.7, "notes_on_the_results": {"doubts": ["By r²SCAN+rVV10 at 250 °C its product mostly falls back, so its rate rests on the assumed further step, and would be higher if that is quicker.", "The search moved inhibitors by up to 2.0 Å across the face, and the energies include that. No barrier to those moves was calculated, so the layer may block more than this shows."]}}}, "SiO₂": "It wasn't calculated, since this layer isn't shown to stay at any of these temperatures, by any of the methods."}, "precursor_on_a_layer_with_one_molecule_missing": {"Cu(111)": {"note": "These take the layer as given, though r²SCAN+rVV10 doesn't show it to stay at 350 °C.", "cell": "1.48 nm², with 168 atoms in the slab and its layer, 2×2 k-points and a cutoff of 510 eV", "doubts": ["Some of these results are doubtful; see the notes after them."], "whole_molecule": {"held_by": "bonding of its Hf to an inhibitor's C", "shortest_distances_Å": {"its Hf to an inhibitor's C": 2.66}, "height_of_its_Hf_above_the_undisturbed_layer's_highest_heavy_atom_Å": 1.2, "bader_charge_of_the_bound_molecule_e": -0.14, "binding_energy_eV": {"r²SCAN+rVV10": -0.73, "rev-vdW-DF2": -0.6, "optB88-vdW": -0.83, "spread": "0.23 eV (32%)"}, "vibrations": "estimated", "desorption": {"log10_prefactor_per_second_at_250_C": 16.8, "log10_rate_constant_per_second": {"r²SCAN+rVV10": [8.9, 10.4, 11.5], "rev-vdW-DF2": [10.4, 11.6, 12.4], "optB88-vdW": [7.7, 9.4, 10.6], "spread": [2.7, 2.2, 1.8]}}}, "notes_on_the_results": {"doubts": ["The whole precursor also has a lower state between the inhibitors. In r²SCAN+rVV10 it lies at -1.30 eV from the gas, and a held structure on that way in at -0.63. The rates don't wait in it, and so may be too high where it's cool."]}}, "SiO₂": "It wasn't calculated, since this layer isn't shown to stay at any of these temperatures, by any of the methods."}, "comparison": {"about": "These are calculated steps on ideal slabs, and no forecast of whether or where a film grows, even where the methods agree. A rule that we built on such steps called 22 of 50 published cases of selective deposition rightly (44%), where always saying “no selectivity” gets 25. What follows comes from the same states as the rates above. The precursor's uptake is how often an empty site gains it for at least a second. Where the bound molecule stays that long, every collision is assumed to count, less any that a calculated saddle before that state turns back. Otherwise it's the collisions times the chance of its likeliest reaction that leaves its central atom there. It has a range where a product can fall back or carry that atom off, or where the whole molecule, if it ignored its neighbours, would fill most sites but leaves within a second, as the further step that uses that state up takes a second or no time. Where r²SCAN+rVV10 has a by-product leave within that second, its calculated exit is the further step, and gives no range. By our own criterion the inhibitor stays where a lone molecule takes the layer's form within 100 s at 100 Pa, and then can't return to the gas within a second. A form that loses an H to a metal, or an acidic one to a bare metallic nitride's N or a metal's adsorbed O (whose hop to the metal is assumed), stays instead unless it's over 0.2 eV uphill in free energy, with that H adsorbed or gone as H₂ at 0.1 Pa, and always where we lack the H's energy. The layer is then taken to be complete, unless heat removes one of its molecules, or takes one over the top of a scission on a metal (other than a β hydrogen's), within a second, which may only thin it, and the precursor then has no rate. Nor has it where a form that wouldn't last crosses such a top, or loses one of two fragments other than H, sooner than it returns to the gas. Otherwise, where no form stays the surface is taken to be clean, though a few molecules may still break there, and where only another form does, whose layer wasn't calculated, the precursor has no rate. A layer is full by our own cut-off on what a further molecule gains, and a missing molecule's site is as it was before the inhibitor came. Further bonds, cross-links and reactions of a molecule's leftover ligands are left out, and only a few sorts of loss were searched. A form that has given off a by-product is assumed not to return, though on a hydroxylated oxide it might, by taking a neighbouring OH's proton.", "the_inhibitor's_fate": {"Cu(111)": {"note": "These leave out its decomposition, which has no calculated rate.", "r²SCAN+rVV10": ["stays but may not fill its layer", "stays only if its by-product can't return", "doesn't stay"], "rev-vdW-DF2": ["doesn't stay", "doesn't stay", "doesn't stay"], "optB88-vdW": ["doesn't stay", "doesn't stay", "doesn't stay"]}, "SiO₂": {"r²SCAN+rVV10": ["doesn't stay", "doesn't stay", "doesn't stay"], "rev-vdW-DF2": ["doesn't stay", "doesn't stay", "doesn't stay"], "optB88-vdW": ["doesn't stay", "doesn't stay", "doesn't stay"], "HSE06-D3(BJ)": ["doesn't stay", "doesn't stay", "doesn't stay"], "ωB97M-V": ["doesn't stay", "doesn't stay", "doesn't stay"]}}, "log10_of_the_precursor's_uptake_on_Cu(111)_over_that_on_SiO₂": {"without the inhibitor": {"r²SCAN+rVV10": ["-3.0 to 0.0", "-5.5 to 0.0", "-7.1 to 0.0"], "rev-vdW-DF2": ["-8.7 to 0.1", "-9.8 to 0.4", "-10.1 to 0.9"], "optB88-vdW": ["-8.1 to 0.0", "-9.6 to 0.0", "-10.5 to 0.0"], "spread": [5.7, 4.3, 3.4]}}, "at_250_C": {"the inhibitor": "By r²SCAN+rVV10, on Cu(111) the inhibitor stays only if its by-product can't return, and on SiO₂ it doesn't stay. On Cu(111) the layer's form lasts only if the H that it loses is carried off. On Cu(111) the full layer's free energy is about 1.2 eV a cell above that of the clean face, with its by-product at 0.1 Pa, so it may not fill. On Cu(111) no rate is given for the layer's loss by heat. By rev-vdW-DF2 and optB88-vdW, on Cu(111) it doesn't stay.", "without the inhibitor": "By r²SCAN+rVV10, on Cu(111) the precursor is taken up by reacting (HfCl₄ → HfCl₃* + Cl*), at about 10^-1 s⁻¹, or at about 10^4 s⁻¹ if that product, which can fall back, is used up at once. On SiO₂ the precursor is taken up by reacting (O–H* + HfCl₄ → O–HfCl₃* + HCl), at about 10^4 s⁻¹. Its calculated uptake is left undecided between the two by all 3 methods."}}, "run_times": {"about": "Measured hours of all the calculations that this pair draws on, most of which other records share. A card is a GPU.", "programs": ["dft", "dft", "PET-MAD-S 1.6.0", "dft-python", "simple-dftd3 1.7"], "r²SCAN+rVV10": {"core_hours": 696.94}, "rev-vdW-DF2": {"core_hours": 134.16}, "optB88-vdW": {"core_hours": 137.06}, "HSE06-D3(BJ)": {"core_hours": 0.19, "card_hours": 0.05}, "ωB97M-V": {"core_hours": 0.42, "card_hours": 0.11}, "searches, and other runs": {"core_hours": 436.99, "card_hours": 0.16}}}